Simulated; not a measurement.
{"formula": "Li3Nb4O12", "space_group": "P1", "property": "band gap", "method": {"name": "HSE06, without phonons or spin–orbit coupling", "program": "dft", "known_error": "We have no test on such magnets, and in our tests on 44 magnetic insulators of 3d metals HSE06 missed the measured gap by 0.7 eV on average."}, "notes": ["Whether the gap is direct is judged in the zone of the magnetic cell, which is twice as large as the crystal's primitive cell and folds its bands.", "The remaining notes are on the crystal's structure and ground state.", "r²SCAN can choose the wrong magnetic order, or give one to a crystal that really has none."], "caution": "The crystal's structure or ground state is in some doubt; see the notes after the results.", "values": {"band_gap_eV": 2.06, "gap_type": "direct", "least_direct_gap_eV": 2.06, "sizes_of_the_largest_moments_within_atomic_spheres_μB": {"O": 0.77}}, "structure": {"cell": {"a": 5.143, "b": 5.173, "c": 9.713, "alpha": 75.17, "beta": 75.68, "gamma": 60.61}, "sites": [["Li", "1a", 0, 0, 0], ["Li", "1a", 0.2585, 0.2605, 0.241], ["Li", "1a", 0.7341, 0.7716, 0.742], ["Nb", "1a", 0.0667, 0.1507, 0.6737], ["Nb", "1a", 0.34, 0.3749, 0.9183], ["Nb", "1a", 0.6149, 0.6181, 0.1674], ["Nb", "1a", 0.8779, 0.8717, 0.404], ["O", "1a", 0.0701, 0.4904, 0.5645], ["O", "1a", 0.0905, 0.7402, 0.8201], ["O", "1a", 0.2408, 0.8651, 0.3079], ["O", "1a", 0.3357, 0.1062, 0.8184], ["O", "1a", 0.3515, 0.5953, 0.0679], ["O", "1a", 0.4883, 0.8896, 0.5726], ["O", "1a", 0.6011, 0.9837, 0.0634], ["O", "1a", 0.6084, 0.2311, 0.3081], ["O", "1a", 0.7255, 0.3588, 0.8178], ["O", "1a", 0.8617, 0.6032, 0.3104], ["O", "1a", 0.8645, 0.0647, 0.5706], ["O", "1a", 0.9879, 0.3522, 0.066]], "relaxed_in": "r²SCAN", "starting_structure": "a calculated one from the Alexandria database"}, "ground_state": {"method": "r²SCAN", "program": "dft", "energy_above_hull_meV_per_atom": 87, "band_gap_eV": 0.83, "magnetic_order": "antiferromagnetic", "kind_of_order_is_decided_in_this_method": false}, "notes_on_the_results": {"notes": ["The remaining notes are on the crystal's structure and ground state.", "The crystal's relaxation began in space group R3 with 19 atoms in the primitive cell, and didn't keep that symmetry.", "Against the structure on which the magnetic orders were first compared, the lowest one's relaxation strains the crystal by up to 1.3% and shifts atoms by up to 0.19 Å."]}, "run_times": {"this_property": ["HSE06 single point with band energies (38 atoms, 16 k-points, bands at 6 k-points, spin-polarised): 3.2 min on 16 vCPUs (AMD EPYC)."]}}